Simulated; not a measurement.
{"formula": "CaBe2N2", "space_group": "I4/mcm", "property": "effective masses", "method": {"name": "r²SCAN without spin–orbit coupling or phonons, as the bare bands' conductivity masses, averaged over each edge's carriers at 300 K", "program": "The DFT code and BoltzTraP2 26.3.1", "known_error": "In our tests against HSE06 with spin–orbit coupling, r²SCAN's mean masses were 8% off for the electrons of 12 semiconductors and 13% off for the holes of nine, which were mostly too light."}, "notes": ["A carrier's mass is the harmonic mean over directions.", "The distance to the next band is the least at one k-point, among the states within 0.1 eV of the edge.", "Coordinates of k are in the reciprocal axes of the conventional cell.", "The remaining notes are on the crystal's structure and ground state.", "The gap in r²SCAN is typically 20 to 30% too narrow, by our tests."], "values": {"electron_mass_mₑ": 0.54, "electron_masses_by_direction_mₑ": {"in the ab plane": 0.74, "along c": 0.34}, "electron_density_of_states_mass_mₑ": 0.91, "effective_density_of_conduction_states_at_300_K_per_cm3": 2.2e+19, "conduction_bottom_at": "near k = (0, 0, 0.56)", "distance_to_the_next_conduction_band_eV": 1.91, "hole_mass_mₑ": 2.5, "hole_masses_by_direction_mₑ": {"in the ab plane": 1.8, "along c": 8.0}, "hole_density_of_states_mass_mₑ": 4.7, "effective_density_of_valence_states_at_300_K_per_cm3": 2.6e+20, "valence_top_at": "zone-boundary point k = (0, 0, 1)", "distance_to_the_next_valence_band_eV": 0.24}, "structure": {"cell": {"a": 5.534, "c": 6.843}, "sites": [["Ca", "4a", 0, 0, 0.25], ["Be", "8h", 0.1259, 0.6259, 0], ["N", "8h", 0.3305, 0.8305, 0]], "relaxed_in": "r²SCAN", "starting_structure": "a measured one from the Crystallography Open Database"}, "ground_state": {"method": "r²SCAN", "program": "dft", "energy_above_hull_meV_per_atom": 0, "magnetic_order": "none"}, "run_times": {"this_property": ["r²SCAN single point with band energies, 3 runs (10 atoms, 5×5×5 k-mesh): from 5 s (bands at 2 k-points) to 11 s (bands at 129 k-points) on 4 vCPUs (AMD EPYC), summing to 24 s.", "r²SCAN single point with band energies, 4 runs (10 atoms, 5×5×5 k-mesh): from 5 s (bands at 272 k-points) to 10 s (bands at 320 k-points) on 16 vCPUs (AMD EPYC), summing to 27 s.", "BoltzTraP2, band interpolation and Boltzmann transport (10 atoms, 4 bands, 668 irreducible k-points): 46 s on 4 vCPUs (AMD EPYC).", "Together these used 12 vCPU-minutes."]}}